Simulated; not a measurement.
{"formula": "AgIn5Te8", "space_group": "P-42m", "property": "lattice thermal conductivity", "of": {"temperature_K": 600}, "method": {"name": "the phonons' Boltzmann equation with three-phonon, four-phonon and isotope scattering, and wave-like tunnelling between branches, on forces from r²SCAN+rVV10", "program": "The DFT code, phono3py 4.13 and FourPhonon 1.3, with our own scripts for the force constants", "known_error": "In our test of r²SCAN near 300 K on 7 crystals with such strongly damped phonons, it was typically a factor of 1.4 from the measured value, and mostly too low."}, "notes": ["The crystal is taken as perfectly ordered, and any mixing of its elements on one kind of site, as in a solid solution, would usually lower the conductivity, and greatly if their masses differ widely.", "The conductivity is a mean over directions, for the perfect lattice as it is at 0 K, whether or not that survives to this temperature.", "The force constants were fitted to the forces in 100 randomly displaced supercells, with Born charges found by perturbation theory with r²SCAN.", "The strongest bonds set the cubic forces' share, which says little of a loosely held atom.", "The carriers' medians are weighted by the heat that each mode carries, and that of the free path needn't be the product of the other two. These medians follow whichever modes still carry the heat, so more scattering can raise them.", "Branches are counted from the lowest at each wavevector.", "The phonons' mesh has 605 wavevectors, and a listed mode's share of the heat is that of all its equivalent wavevectors together. The modes nearest Γ also stand for the longer waves that the mesh misses, so their shares, and those of the lowest frequencies, depend on the mesh. The four-phonon rates are sampled at random, so the lifetime and share of a mode that is scattered mostly that way can be far off.", "Tunnelling between branches is in the conductivity, and is left out of the shares of the heat and of the medians.", "The grains' walls are taken to scatter every phonon. The values by axis within one grain have the bulk crystal's tunnelling.", "An element's sites are numbered in the order in which the structure lists them.", "Wavevectors q are in the reciprocal axes of the conventional cell.", "The values leave out spin–orbit coupling.", "The remaining notes are on the crystal's structure and ground state.", "r²SCAN+rVV10 puts Cu's and Ag's filled d levels too high, so such a compound's gap is typically 0.6 to 1.1 eV too narrow, and can close.", "With spin–orbit coupling a gap in r²SCAN+rVV10 is usually too narrow, so it needn't be nearer the real one than the gap without."], "caution": "Some of these results are doubtful; see the notes after them.", "values": {"conductivity_W_per_m_K": 0.85, "conductivity_by_axis_W_per_m_K": {"a": 1.0, "b": 1.0, "c": 0.53}, "isotopically_pure_conductivity_W_per_m_K": 0.85, "conductivity_in_100_nm_grains_W_per_m_K": 0.67, "conductivity_by_axis_within_one_100_nm_grain_W_per_m_K": {"a": 0.81, "b": 0.81, "c": 0.39}, "frequency_below_which_heat_is_carried_in_100_nm_grains_cm-1": {"50%": 28, "90%": 53}, "percent_of_heat_by_the_lowest_three_branches_in_100_nm_grains": 56, "lattice_thermal_diffusivity_mm2_per_s": 0.72, "isochoric_heat_capacity_MJ_per_m3_K": 1.18, "heat_carriers": {"median_free_path_nm": 15, "median_speed_km_per_s": 1.2, "median_lifetime_ps": 11, "percent_of_heat_capacity_that_carries_half_the_heat": 1.1}, "frequency_below_which_heat_is_carried_cm-1": {"50%": 23, "90%": 51}, "percent_of_heat_by_frequency_cm-1": {"0 to 10": 13, "10 to 20": 25, "20 to 30": 27, "30 to 40": 15, "40 to 50": 9, "50 to 60": 7, "over 60": 4}, "percent_of_heat_by_branch": {"1": 26, "2": 20, "3": 19, "4": 6, "5": 5, "6": 3, "7 to 42": 22}, "modes_that_carry_the_most_heat": [{"branch": 3, "at": "q = (1/11, 0, 0)", "equivalent_wavevectors": 4, "frequency_cm-1": 13, "speed_km_per_s": 2.6, "lifetime_ps": 43, "percent_of_heat": 4.0}, {"branch": 1, "at": "q = (1/11, 0, 0)", "equivalent_wavevectors": 4, "frequency_cm-1": 8, "speed_km_per_s": 1.8, "lifetime_ps": 85, "percent_of_heat": 3.6}, {"branch": 3, "at": "q = (1/11, 0, 1/5)", "equivalent_wavevectors": 8, "frequency_cm-1": 20, "speed_km_per_s": 2.5, "lifetime_ps": 19, "percent_of_heat": 3.1}, {"branch": 2, "at": "q = (1/11, 0, 0)", "equivalent_wavevectors": 4, "frequency_cm-1": 10, "speed_km_per_s": 1.9, "lifetime_ps": 65, "percent_of_heat": 3.0}, {"branch": 1, "at": "q = (1/11, 0, 1/5)", "equivalent_wavevectors": 8, "frequency_cm-1": 9, "speed_km_per_s": 1.2, "lifetime_ps": 73, "percent_of_heat": 2.6}, {"branch": 2, "at": "q = (1/11, 0, 1/5)", "equivalent_wavevectors": 8, "frequency_cm-1": 14, "speed_km_per_s": 1.9, "lifetime_ps": 27, "percent_of_heat": 2.3}, {"branch": 3, "at": "q = (1/11, 1/11, 0)", "equivalent_wavevectors": 4, "frequency_cm-1": 21, "speed_km_per_s": 2.8, "lifetime_ps": 22, "percent_of_heat": 2.0}, {"branch": 3, "at": "q = (0, 0, 1/5)", "equivalent_wavevectors": 2, "frequency_cm-1": 13, "speed_km_per_s": 2.5, "lifetime_ps": 41, "percent_of_heat": 1.9}], "heat_capacity_weighted_anharmonic_linewidth_percent_of_frequency": 4.4, "that_linewidth_without_four_phonon_scattering_percent": 2.4, "cubic_forces_at_classical_thermal_displacements_percent_of_harmonic": 30, "four_phonon_percent_of_heat_carrying_phonons_scattering": 27, "tunnelling_percent_of_conductivity": 14}, "structure": {"cell": {"a": 6.23, "c": 12.595}, "sites": [["Ag", "1a", 0, 0, 0], ["In", "1b", 0.5, 0.5, 0.5], ["In", "4m", 0, 0.5, 0.244], ["Te", "4n", 0.2232, 0.2232, 0.3877], ["Te", "4n", 0.2727, 0.2727, 0.8883]], "relaxed_in": "r²SCAN+rVV10", "starting_structure": "a calculated one from the Materials Project"}, "ground_state": {"method": "r²SCAN+rVV10", "program": "dft", "energy_above_hull_meV_per_atom": 0, "magnetic_order": "none"}, "notes_on_the_results": {"notes": ["The conductivity would be 41% higher without four-phonon scattering, and 2% lower in the relaxation-time approximation.", "Our own correction for the longest sound waves, which phono3py's mesh samples poorly, gives 11% of the conductivity.", "Tunnelling isn't calculated again for the mean values without four-phonon scattering, with one isotope of each element and in grains, but is held at 0.12 W/(m K).", "By the fitted force constants, the lowest optical mode at Γ is 29 cm⁻¹, moving the atoms mostly perpendicular to c, with 55% of its kinetic energy on Te (45% on Te2), 33% on Ag and 12% on In; and the lowest mode of the waves that double the cell, at Z, is 18 cm⁻¹, moving the atoms mostly perpendicular to c, with 57% of its kinetic energy on Te (41% on Te1 and 17% on Te2) and 39% on In (27% on In2 and 11% on In1). Under 40 cm⁻¹ the fit can be off by tens of cm⁻¹, and can hide a weak instability.", "At 600 K its phonons are strongly damped. Heat then also shifts their frequencies, which is left out, and can change the value by a third or more.", "A separate calculation of its harmonic spectrum, by frozen waves, found no imaginary mode at its own wavevectors."]}, "run_times": {"this_property": ["Drawing of randomly displaced supercells: 1 s on 4 vCPUs (AMD EPYC).", "r²SCAN+rVV10 single point, 104 runs: from 13 s (42 atoms, 6 k-points) to 58 s (70 atoms, 2×2×2 k-mesh) on 16 vCPUs (AMD EPYC), summing to 48 min.", "r²SCAN DFPT permittivity and Born charges with their ground state (14 atoms, 72 k-points, further k-points of its own for the field's response): 8 s on one H100 GPU.", "phono3py and FourPhonon, phonon Boltzmann transport with three-phonon scattering and randomly sampled four-phonon processes, after a fit of force constants to given forces (14 atoms, 605 three-phonon q-points): 3.2 min on 16 vCPUs (AMD EPYC).", "Together these used 14 vCPU-hours and 8 s of an H100."]}}